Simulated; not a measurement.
{"compound": "Al(C9H15N2)2(Me)", "formula": "C19H33AlN4", "g_per_mol": 344.5, "ligands_with_charges_guessed_from_their_bond_lengths": {"C9H15N2": "CC(C)(C)NCc1ccc[n-]1, bound 1 by 1 N, 1 by 2 N", "Me": "[CH3-], bound by 1 C"}, "crystal": "The start is a measured structure (at 150 K, Huang et al., 2011, doi:10.1039/c1dt10442j; COD 7016219). As it's used here, it's in P2_1/c and is made of molecules, with 8 C19H33AlN4 in a primitive cell.", "method": "Plane-wave PAW DFT in VASP 6.6.1, at 520 eV, without spin–orbit coupling. rev-vdW-DF2 relaxed the crystal, with its cell and in its starting symmetry unless a mode at Γ proved clearly unstable, and the free molecule. r²SCAN-D4, r²SCAN+rVV10 and, in all but the dearest crystals, PBE0-D4 are single points on those structures. The compound is taken to stay this crystal and to evaporate whole: melting, other crystal forms, the loss of a ligand and decomposition weren't calculated, so a value doesn't show that it can be sublimed. Each molecule is in a cube that keeps it over 9 Å from its images, with a dipole correction. The crystal's k-mesh is 1×1×1 for its energies, in a primitive cell of 14.8×15.7×17.5 Å, and repeats over at least 10.5 Å for its relaxation. PBE0's exact exchange is cut off at 7 Å in both phases. No larger or smaller molecule was tried in the vapour. Its vibrations weren't calculated, so it has no vapour pressure, and the crystal's stability is untested.", "known_errors": ["In a check against measurements, rev-vdW-DF2 met our marks for enthalpies and temperatures, but missed our mark for changes between like compounds. They're mostly halides, carbonyls, cyclopentadienyls and β-diketonates, with no amide or alkoxide. Some vibrations, single points and gases' shapes were redone after its first scores.", "On 69 measured crystals the enthalpy's mean error was 13% in rev-vdW-DF2, 13% in r²SCAN-D4, 19% in r²SCAN+rVV10 and 11% in PBE0-D4, with biases of +8%, +3%, +17% and +3%. Part of that is the measurements', as two of one compound differ by 13% on average, in the 39 that have several. In rev-vdW-DF2 the change between 92 like pairs was off by 14 kJ/mol (81% of its mean size), with the right sign in 40 of the 53 changes of 10 kJ/mol or more.", "On 29, the kelvins at which a measured pressure is reached were off by 8%, 12%, 8% and 12%, in that order of methods, and the pressures by a mean 1.0, 1.6, 1.0 and 1.7 powers of ten. For the 16 metal-organics, hypothetical packings included, log10 of the calculated pressure over the measured one averaged +1.2, +1.9, +0.1 and +2.4, and 9 M(acac)3's entropies of sublimation were 12 to 20% too high, which r²SCAN+rVV10's high enthalpies offset.", "Hypothetical packings were off by 24% in 25 enthalpies and 15% in 6 temperatures, in rev-vdW-DF2. The worst temperature, ZrBr4's, was off by -44%.", "A second DFT program, our DFT code, repeated 44 early crystals' static energies on the same structures. It differed by a mean 1.5% in r²SCAN+rVV10, but was always lower in rev-vdW-DF2: by 4 to 7% for compounds with carbon, and by up to 18% for halides.", "In small crystals, 680 eV (six tested) or finer grids (five) moved the static energies by 0.6% at most. Another 3 Å on the least vacuum and the mesh's least repeat (eleven) moved them by up to 0.3%, or 2% in SbI3. A larger cell for the vibrations moved six crystals' entropies by up to 1.6%, and their lowest optical modes by up to 7%, but in 39 whose first cell had forces of over 0.04 eV/Å it moved the entropy by up to 6%, and in 17 of those a low mode by 10 to 58%. ", "For a random 30 early molecules of over 35 atoms, a longer search of the gas's shapes, from another seed, gained at most 0.6 kJ/mol (0.3% of the static energy). "], "spin": {"net_unpaired_electrons": "0", "about": "No other spin of the crystal's own molecule was calculated."}, "sublimation": [{"change": "Al(C9H15N2)2(Me), crystal → Al(C9H15N2)2(Me), gas", "static_energy_kJ_per_mol": {"rev-vdW-DF2": 135.7, "r²SCAN-D4": 124.6, "r²SCAN+rVV10": 140.5, "PBE0-D4": 119.9, "range": "20.6 kJ/mol, 16% of their mean size"}, "enthalpy_at_298_K_kJ_per_mol_guessed_as_2RT_less": {"rev-vdW-DF2": 130.7, "r²SCAN-D4": 119.6, "r²SCAN+rVV10": 135.6, "PBE0-D4": 114.9, "range": "20.7 kJ/mol, 17% of their mean size"}}], "parts_of_the_first_static_energy_kJ_per_mol": {"parting_the_rigid_molecules_in_rev-vdW-DF2": 140.5, "their_relaxing_in_the_gas_in_rev-vdW-DF2": -4.8, "the_D4_term_of_r²SCAN-D4": 80.1, "the_D4_term_of_PBE0-D4": 124.9}, "in_rev-vdW-DF2": {"mean_bonds_Å": {"measured": {"Al–N": 1.894, "Al–C": 1.936}, "relaxed_crystal": {"Al–N": 1.917, "Al–C": 1.958}, "gas": {"Al–N": 1.919, "Al–C": 1.961}}, "crystal": {"density_g_per_cm3": 1.145, "short_contacts_between_molecules_Å": {"C···H": 2.49, "H···H": 2.22, "N···H": 2.73, "Al···C": 4.37}, "space_group": "P2_1/c", "hall_symbol": "-P 2ybc", "cell_Å_and_degrees": [15.68, 14.762, 17.518, 90.0, 99.854, 90.0], "fractional_sites": "Al 0.9007 0.2058 0.1616; Al 0.3961 0.9716 0.1711; N 0.1144 0.2720 0.2807; N 0.9982 0.1335 0.1580; N 0.8680 0.2116 0.2594; N 0.9471 0.3313 0.1825; N 0.6121 0.9009 0.2994; N 0.4965 0.0411 0.1725; N 0.3559 0.9704 0.2661; N 0.4426 0.8476 0.1984; C 0.0914 0.0537 0.0984; C 0.8315 0.2060 0.3784; C 0.1357 0.0812 0.1724; C 0.8496 0.2980 0.3621; C 0.0078 0.0866 0.0915; C 0.8433 0.1553 0.3144; C 0.0774 0.1299 0.2077; C 0.8716 0.2988 0.2888; C 0.0928 0.1741 0.2857; C 0.2455 0.2775 0.3852; C 0.1614 0.4171 0.3403; C 0.0962 0.3000 0.4162; C 0.8795 0.4279 0.0707; C 0.0112 0.3332 0.0642; C 0.0226 0.4704 0.1493; C 0.1543 0.3154 0.3556; C 0.8946 0.3732 0.2378; C 0.9644 0.3914 0.1166; C 0.8085 0.1863 0.0730; C 0.5954 0.1139 0.1142; C 0.3256 0.9844 0.3870; C 0.6369 0.0845 0.1887; C 0.3453 0.8916 0.3750; C 0.5099 0.0865 0.1065; C 0.3326 0.0303 0.3193; C 0.5751 0.0402 0.2231; C 0.3634 0.8856 0.3005; C 0.5865 0.9978 0.3018; C 0.7371 0.9072 0.4103; C 0.6709 0.7604 0.3596; C 0.5869 0.8647 0.4314; C 0.5146 0.8422 0.0852; C 0.5205 0.7071 0.1719; C 0.3814 0.7485 0.0861; C 0.6517 0.8599 0.3752; C 0.3872 0.8085 0.2525; C 0.4640 0.7853 0.1354; C 0.3130 0.9913 0.0753; H 0.1176 0.0146 0.0551; H 0.8123 0.1798 0.4309; H 0.2020 0.0647 0.1987; H 0.8479 0.3568 0.3992; H 0.9542 0.0807 0.0434; H 0.8368 0.0827 0.3046; H 0.1582 0.2768 0.2433; H 0.0346 0.1693 0.3131; H 0.1453 0.1362 0.3227; H 0.2444 0.2043 0.3973; H 0.2749 0.3120 0.4392; H 0.2884 0.2888 0.3422; H 0.1994 0.4298 0.2937; H 0.1949 0.4517 0.3928; H 0.0969 0.4479 0.3237; H 0.0291 0.3215 0.3944; H 0.1204 0.3392 0.4690; H 0.0949 0.2281 0.4330; H 0.8504 0.4800 0.1031; H 0.8315 0.3736 0.0553; H 0.8925 0.4589 0.0166; H 0.0328 0.3765 0.0199; H 0.0687 0.2995 0.0973; H 0.9687 0.2807 0.0333; H 0.0862 0.4455 0.1782; H 0.0332 0.5163 0.1022; H 0.9939 0.5105 0.1914; H 0.9306 0.4278 0.2722; H 0.8358 0.4036 0.2037; H 0.7821 0.1170 0.0742; H 0.8291 0.1950 0.0164; H 0.7543 0.2333 0.0751; H 0.0083 0.3174 0.2166; H 0.6244 0.1516 0.0719; H 0.3091 0.0140 0.4394; H 0.7036 0.0976 0.2157; H 0.3468 0.8361 0.4160; H 0.4569 0.0951 0.0582; H 0.3239 0.1020 0.3057; H 0.6570 0.8970 0.2630; H 0.6354 0.0379 0.3408; H 0.5257 0.0014 0.3255; H 0.7838 0.9041 0.3698; H 0.7670 0.8733 0.4645; H 0.7276 0.9790 0.4241; H 0.6107 0.7226 0.3394; H 0.7051 0.7278 0.4127; H 0.7132 0.7545 0.3154; H 0.5727 0.9349 0.4464; H 0.6137 0.8296 0.4858; H 0.5254 0.8319 0.4062; H 0.4740 0.8954 0.0533; H 0.5376 0.7980 0.0423; H 0.5713 0.8751 0.1203; H 0.5829 0.7324 0.2032; H 0.5339 0.6602 0.1265; H 0.4889 0.6682 0.2128; H 0.3468 0.7016 0.1188; H 0.3994 0.7107 0.0369; H 0.3366 0.8031 0.0628; H 0.3290 0.7781 0.2174; H 0.4215 0.7546 0.2890; H 0.2862 0.0606 0.0745; H 0.2576 0.9445 0.0707; H 0.3414 0.9831 0.0222; H 0.5029 0.8612 0.2339"}, "gas": {"Al(C9H15N2)2(Me)": {"search": "The learned potential OrbMol-v2 relaxed 32 shaken starts, with any groups turned, and no other isomer tried. DFT relaxed the shape that it has in the crystal's start, and the potential's lowest. The second ended lower, by 0.4 kJ/mol.", "ligand_atoms_at_bonding_distance": "Al has 1 C and 3 N", "dipole_D": 5.1, "structure_Å": "Al -0.616 -1.172 -1.208; N 0.066 1.031 1.684; N -1.629 -1.403 0.344; N -0.749 0.527 -1.979; N 1.204 -0.576 -0.571; C -2.644 -2.566 2.005; C -1.088 2.531 -2.958; C -2.439 -1.232 2.450; C 0.304 2.405 -2.681; C -2.141 -2.636 0.720; C -1.699 1.368 -2.517; C -1.819 -0.541 1.418; C 0.474 1.169 -2.081; C -1.390 0.888 1.395; C 0.059 3.392 0.941; C -0.023 2.856 3.401; C 2.047 2.386 2.080; C 1.536 -2.468 0.942; C 3.418 -0.860 0.560; C 2.727 -2.442 -1.263; C 0.516 2.416 2.029; C 1.676 0.428 -1.583; C 2.233 -1.581 -0.096; C -0.690 -2.716 -2.414; H -3.121 -3.375 2.553; H -1.584 3.380 -3.421; H -2.734 -0.806 3.407; H 1.083 3.136 -2.890; H -2.118 -3.476 0.031; H -2.748 1.083 -2.537; H 0.258 0.435 2.501; H -1.581 1.336 0.407; H -2.007 1.436 2.132; H 0.530 4.374 1.105; H -1.031 3.541 0.955; H 0.339 3.032 -0.061; H -1.123 2.870 3.422; H 0.324 3.872 3.646; H 0.329 2.178 4.196; H 2.403 1.635 2.805; H 2.444 3.365 2.389; H 2.465 2.141 1.091; H 2.265 -3.163 1.384; H 0.728 -3.066 0.494; H 1.095 -1.869 1.755; H 3.949 -0.209 -0.151; H 3.087 -0.249 1.413; H 4.140 -1.602 0.931; H 3.327 -1.864 -1.982; H 3.372 -3.242 -0.868; H 1.892 -2.912 -1.800; H 2.413 1.120 -1.139; H 2.185 -0.119 -2.395; H -0.055 -2.572 -3.305; H -1.722 -2.846 -2.786; H -0.399 -3.674 -1.952; H 0.915 0.000 0.275"}}}, "run_times": ["r²SCAN single point on a molecule, to choose its spin, in VASP (57 atoms): 89 s on 16 vCPUs (AMD EPYC).", "rev-vdW-DF2 relaxation of a crystal and its cell in VASP (456 atoms): 6,674 s on 32 vCPUs (Intel Xeon).", "single points on a crystal, up to r²SCAN+rVV10, in VASP (456 atoms): 1,398 s on 32 vCPUs (Intel Xeon).", "single points on a crystal, up to PBE0, in VASP (456 atoms): 3,337 s on 32 vCPUs (AMD EPYC).", "rev-vdW-DF2 single point on a molecule in its crystal's shape, in VASP, 2 runs (57 atoms): 141 to 142 s each on 16 vCPUs (AMD EPYC).", "a search of a molecule's shapes, with the learned potential OrbMol-v2 (57 atoms): 255 s on 8 vCPUs (AMD EPYC).", "rev-vdW-DF2 relaxation of a molecule in VASP, 2 runs (57 atoms): 869 to 1,195 s each on 16 vCPUs (AMD EPYC, Intel Xeon).", "single points on a molecule, up to r²SCAN+rVV10, in VASP (57 atoms): 469 s on 16 vCPUs (Intel Xeon).", "single points on a molecule, up to PBE0, in VASP (57 atoms): 379 s on 16 vCPUs (AMD EPYC)."]}